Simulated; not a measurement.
{"formula": "Zr3Ni4Bi4", "space_group": "I-42m", "property": "band gap under pressure", "method": {"name": "r²SCAN, from cells of slightly less and more volume with the shape and atoms relaxed, at 0 K", "program": "dft", "known_error": "In our tests of r²SCAN on nine mostly stiff crystals without moments, the gap's dE/d ln V was on average 1.0 eV from the measured one and its dE/dP 7 meV per GPa, though a soft crystal's error per GPa can be many times that."}, "notes": ["The slopes leave out spin–orbit coupling, which can change them."], "caution": "Some of these results are doubtful; see the notes after them.", "values": {"gap_slope_with_pressure_meV_per_GPa": 12.7, "gap_slope_with_log_volume_eV": -1.32, "least_direct_gap_slope_with_log_volume_eV": -0.25, "hydrostatic_bulk_modulus_GPa": 104}, "structure": {"cell": {"a": 6.205, "c": 12.228}, "sites": [["Zr", "2a", 0, 0, 0], ["Zr", "4d", 0, 0.5, 0.25], ["Ni", "8i", 0.2345, 0.2345, 0.1301], ["Bi", "4c", 0, 0.5, 0], ["Bi", "4e", 0, 0, 0.2682]], "relaxed_in": "r²SCAN", "starting_structure": "a calculated one from the Open Quantum Materials Database"}, "ground_state": {"method": "r²SCAN", "program": "dft", "energy_above_hull_meV_per_atom": 0, "band_gap_eV": 0.62, "band_gap_with_spin_orbit_eV": 0.56, "magnetic_order": "none"}, "notes_on_the_results": {"notes": ["With 2% less and more volume (steps of 0.02 in ln V), and the shape and atoms relaxed, the pressure changes by +2.18 and −1.99 GPa, which is a bulk modulus of 104 GPa. Each 1% of volume changes a by 0.33% and c by 0.35%.", "The r²SCAN gap changes by +26 meV when squeezed and by −27 meV when stretched, so dE/d ln V is −1.32 eV and dE/dP is 12.7 meV per GPa.", "The least direct gap changes by +5 meV when squeezed and by −5 meV when stretched, so its dE/d ln V is −0.25 eV and its dE/dP is 2.4 meV per GPa.", "A slope of under 1 eV in the volume is within the method's error, so even its sign is unsure.", "The remaining notes are on the crystal's structure and ground state.", "Spin–orbit coupling narrows the gap in r²SCAN little, if at all. In our tests on such compounds of Pb, Bi or Po, that gap was typically 20 to 30% narrower than HSE06's, which may itself be too wide."]}, "run_times": {"this_property": ["r²SCAN relaxation in a fixed cell, 5 runs (11 atoms, 200 k-points): from 11 s (1 step) to 19 s (3 steps) on 16 vCPUs (AMD EPYC), summing to 78 s.", "r²SCAN single point with band energies, 3 runs (11 atoms, 5×5×5 k-mesh, bands at 33 k-points): 30 s each on 4 vCPUs (AMD EPYC), summing to 90 s.", "Together these used 27 vCPU-minutes."]}}